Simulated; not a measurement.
{"formula": "Na3Tl2I5", "space_group": "R-3m", "property": "relaxed structure and formation energy", "method": {"name": "r²SCAN+rVV10", "program": "our DFT code"}, "notes": ["A learned potential took the relaxation's first steps, and DFT finished it. No distortion of lower symmetry was looked for, except any that an order of spins or orbitals brings, so the crystal may be unstable against one.", "The values with spin–orbit coupling rest on a further run, with no atom moved. All the others leave it out. In our tests on six compounds, our DFT code and VASP differed by 0.01 eV per atom on average in the coupling's effect on the formation energy.", "The hull is built from a list of measured and predicted phases of these elements, in the same method. Most of those were relaxed by a learned potential and then loosely by DFT, which in a few left the potential's cell as it was.", "Without spin–orbit coupling, which lowers free atoms of Tl, Pb, Bi and Po, the cohesive energy is too high.", "A label such as Na1 counts that element's sites, in the structure's order.", "The formation energy is relative to bcc Na, hcp Tl and solid I₂.", "Without spin–orbit coupling, the gap in r²SCAN+rVV10 of a halide of Tl or Pb is typically about 10% too narrow.", "With spin–orbit coupling a gap in r²SCAN+rVV10 is usually too narrow, so it needn't be nearer the real one than the gap without."], "values": {"formation_energy_eV_per_atom": -1.158, "energy_above_hull_meV_per_atom": 15, "cohesive_energy_eV_per_atom": 2.69, "band_gap_eV": 3.07, "gap_is_direct": false, "least_direct_gap_eV": 3.3, "density_g_per_cm3": 5.08, "volume_Å3_per_atom": 36.36, "magnetic_order": "none", "formation_energy_with_spin_orbit_eV_per_atom": -1.115, "band_gap_with_spin_orbit_eV": 2.75, "least_direct_gap_with_spin_orbit_eV": 2.94, "dimensions_of_bonding": 3, "is_polar": false, "nearest_neighbours_Å": {"Na–I": 3.21, "Tl–I": 3.47}, "neighbours": {"Na1": "6 I at 3.21 Å [NaI₆ octahedron]", "Na2": "6 I (3 at 3.21 and 3 at 3.22 Å) [NaI₆ octahedron]", "Tl": "6 I at 3.47 Å [TlI₆ octahedron, angles 83 to 97°]", "I1": "6 Na at 3.22 Å", "I2": "3 Na at 3.21 Å and 3 Tl at 3.47 Å", "I3": "3 Na at 3.21 Å and 3 Tl at 3.47 Å"}, "lowest_mixture_of_other_formulas": [{"formula": "NaI", "space_group": "Fm-3m", "share_of_atoms": 0.6, "formation_energy_eV_per_atom": -1.472, "structure_is_from": "the Materials Project"}, {"formula": "TlI", "space_group": "Cmcm", "share_of_atoms": 0.4, "formation_energy_eV_per_atom": -0.724, "structure_is_from": "the Materials Project"}], "energy_above_that_mixture_meV_per_atom": 15}, "structure": {"cell": {"a": 4.622, "c": 58.963}, "sites": [["Na", "3a", 0, 0, 0], ["Na", "6c", 0, 0, 0.1974], ["Tl", "6c", 0, 0, 0.4013], ["I", "3b", 0, 0, 0.5], ["I", "6c", 0, 0, 0.1057], ["I", "6c", 0, 0, 0.303]], "relaxed_in": "r²SCAN+rVV10", "before_relaxation": {"source": "a calculated one, made by putting other elements into a structure from the Materials Project or the Crystallography Open Database and relaxing it with the learned potential PET-OMat", "space_group": "R-3m", "cell": {"a": 4.783, "c": 59.038}, "sites": [["Na", "3a", 0, 0, 0], ["Na", "6c", 0, 0, 0.1976], ["Tl", "6c", 0, 0, 0.4012], ["I", "3b", 0, 0, 0.5], ["I", "6c", 0, 0, 0.1053], ["I", "6c", 0, 0, 0.3029]]}}, "notes_on_the_results": {"notes": ["Through its 6 I, Na1 shares edges with 6 Na and 6 Tl, and corners with 6 Tl. Through its 6 I, Na2 shares edges with 9 Na and 3 Tl, and corners with 3 Na (Na–I–Na 180°) and 3 Tl. Through its 6 I, Tl shares edges with 6 Na and 6 Tl, and corners with 6 Na.", "Another structure of this formula, one from Alexandria in space group C2/m, lies 25 meV per atom above the crystal.", "No moments survive from a start with parallel spins.", "The band gap is indirect, from Γ to the zone-boundary point k = (0.5, 0, 0.5). The least direct gap lies at Γ. Here k is in the reciprocal axes of the conventional cell."], "on_the_method": {"known_error": "On compounds with a large volume per atom in our tests, it missed measured formation enthalpies by 0.06 eV per atom and volumes by 1.7% on average. Its competing phases and elements may have used any of our builds. Put on one zero, their energies agreed within 0.13 meV per atom in nine of ten, but about one magnetic run in fifty ended in another state."}}, "run_times": {"relaxation_and_ground_state": ["The learned potential PET-MAD, first guess at the structure, which DFT may not use (10 atoms): 9 s on 4 vCPUs (AMD EPYC).", "Our DFT code, r²SCAN+rVV10 single point, 2 runs (10 atoms, 25 k-points): 9 s and 12 s (spin-polarised) on 4 vCPUs (Intel Xeon).", "Our DFT code, r²SCAN+rVV10 relaxation (10 atoms, 25 k-points, 5 steps): 12 s on 4 vCPUs (Intel Xeon).", "Our DFT code, r²SCAN+rVV10 relaxation (10 atoms, 128 k-points, 2 steps): 7 s on 16 vCPUs (Intel Xeon).", "Our DFT code, r²SCAN+rVV10 single point with band energies, 2 runs (10 atoms, 25 k-points): 21 s (bands at 32 k-points) and 27 s (bands at 35 k-points) on 4 vCPUs (Intel Xeon).", "Our DFT code, r²SCAN+rVV10+SOC single point with band energies, 2 runs (10 atoms, 25 k-points): 8 s (bands at 9 k-points) and 12 s (with a search for the band edges over many further k-points) on 16 vCPUs (Intel Xeon).", "Together these used 13 vCPU-minutes."]}}